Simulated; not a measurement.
{"what": "One Ar atom of 50 eV hits Mo(110), with half a layer of O in threefold hollows (2×1), at 30° from the normal, as an ion from a plasma would", "aimed_at": "point 2 of an evenly scattered sequence, travelling at 36° from the x axis", "series": "Other records change one of the energy, the projectile, the angle, the aim and the surface.", "method": "Born–Oppenheimer dynamics on r²SCAN forces from plane-wave PAW DFT in VASP, at a cutoff of 400 eV, with the PAW files Mo_sv_GW, O_GW_new and Ar_GW, the Γ point, Gaussian smearing of 0.2 eV and no dipole correction. Our script moved the atoms by velocity Verlet, with a varying time step. The slab was relaxed in r²SCAN, to forces of 0.03 eV/Å, and starts at rest, with no thermal or zero-point motion. The Ar arrives as a neutral atom with 50 eV far from the surface, and stands for an ion that has been neutralised on its way in. The atoms at the slab's back are on weak springs, with friction and a mass of at least 16 daltons, so that they take up the shock as a deep solid would. Atoms over 5.4 Å to the side of the first contact have a weaker friction, which takes up what would have spread sideways, unless the projectile has touched them or they're off their sites. Spin-polarised states are tried as atoms come loose, but only for H and for those with two or more unpaired electrons when free, and not always for fast ones, which can be taken out from 1 Å beyond a bond's length. If a trial's state is lower, and the atom or group that gains the moment is loose, that gets the difference back as motion, having been pulled back by too high a state. Otherwise the difference is lost. Whatever comes clear of the slab is taken out of the cell, and its energy is corrected for the rest of its way by calculating it and the slab apart. The run ends 60 fs after the last atom had 1 eV or was on its way out, or at a limit of time or steps. It goes on for up to 510 fs after the hardest collision while a halogen, or a projectile heavier than He, is driven in and most of the energy is potential, since it may then rebound. This one first stopped at 320 fs, and was continued in case a displaced atom had been slow only at its turning point. If a bond has changed, an atom other than H is over 2 Å from its place, or the slab has gained or lost an atom, it's then relaxed with its back held, which is a sudden quench.", "surface": "The slab was cut from the bulk crystal, with 4 atomic layers. The lowest 2 are held at the bulk's places. The pattern of O is borrowed from W(110). For this impact it was repeated sideways, to 1.62 times the area and thickened by 2.2 Å of its crystal. The cell is Mo₁₃₀O₁₃, over 182 Å², and 10.0 Å thick. Here only 26 atoms count as its back, and the rest are free.", "known_errors": "This is one trajectory, and no yield or mean. The first collision changes smoothly with the aim and the energy, but what leaves and what damage stays can change wholly with a shift of a few tenths of an Å, as a real surface's vibrations would bring. The surface is undamaged, where one under a plasma is soon disordered. The electrons stay in their ground state, so an ion's neutralisation energy and any heating of the electrons are left out. Along the part of its path that lies no more than 1 Å outside the slab, Lindhard and Scharff's formula puts the projectile's loss to them at 1.6 eV (3% of its energy), which is only a rough guide for so slow an atom. The usual cells' sizes and frictions were tested with the learned potential NEP89 and a ZBL repulsion, on 780 impacts of Ar at 25 to 75 eV on 13 surfaces, against cells of about 800 to 1,500 atoms, which for the amorphous ones were wider but no deeper. The projectile's fate was the same in 97%, and the energy that it kept differed by a mean 0.4% of the impact's. Where either cell lost an atom off its top, both lost as many in about 70%. The counts of broken bonds differed by 28% of their mean. This sort of impact hasn't been checked against measurements.", "doubts": ["Some of these results are doubtful; see the notes after them."], "depths": "Depths count down from the host's top, which is the highest atom of its own elements in the slab at rest, outside any loose molecule, and are negative above that. Bonds are judged by distance.", "first_atoms_near_the_line_of_flight_in_r²SCAN": [{"atom": "O", "depth_Å": -1.12, "off_the_line_by_Å": 0.49, "bonded_to": "3 Mo", "its_shortest_bond_Å": 2.03, "Bader_charge_e": -1.08}, {"atom": "Mo", "depth_Å": 0.0, "off_the_line_by_Å": 0.77, "bonded_to": "10 Mo and 2 O", "its_shortest_bond_Å": 2.04, "Bader_charge_e": 0.61}, {"atom": "Mo", "depth_Å": 0.0, "off_the_line_by_Å": 1.92, "bonded_to": "10 Mo and 2 O", "its_shortest_bond_Å": 2.04, "Bader_charge_e": 0.61}, {"atom": "Mo", "depth_Å": 2.27, "off_the_line_by_Å": 1.33, "bonded_to": "14 Mo", "its_shortest_bond_Å": 2.69, "Bader_charge_e": 0.04}], "outcome_in_r²SCAN": "The Ar is reflected, and keeps 10.76 eV (21.5% of its energy). Nothing else leaves within 702 fs. Once relaxed, atoms of the slab that have moved by over 1 Å: 2 O (the deepest began 1.1 Å above the host's top). The furthest move is 3.24 Å. Bonds between its remaining atoms that are broken: 3 Mo–O. New ones: 3 Mo–O (2.01 to 2.07 Å).", "the_trajectory_in_r²SCAN": {"fs": 702, "steps": 292, "the_projectile's_greatest_depth_Å": -1.47, "its_closest_approaches_Å": {"Mo": 1.78, "O": 1.28}, "what_came_clear": [{"what": "Ar", "through": "the top", "clear_after_fs": 108, "kinetic_energy_far_away_eV": 10.76, "degrees_from_the_normal": 48, "turned_by_degrees": 103, "cost_of_the_rest_of_its_way_when_taken_out_eV": 0.01}], "greatest_kinetic_energy_of_one_of_the_slab's_atoms_eV": {"Mo": {"in_the_trajectory": 8.37, "from_a_head-on_collision_of_two_free_atoms": 41.51}, "O": {"in_the_trajectory": 21.99, "from_a_head-on_collision_of_two_free_atoms": 40.84}}, "where_the_energy_is_at_the_end_eV": {"the_motion_of_all_that_left": 10.76, "the_motion_of_all_that_stayed": 6.99, "potential_energy": 7.2, "taken_up_by_friction": 25.19, "lost_in_changes_of_electronic_state": 0.0, "lost_by_the_total's_error": -0.13}, "some_steps": {"columns": ["fs", "the projectile's depth, Å", "its kinetic energy, eV", "its nearest atom, Å", "the slab's kinetic energy, eV", "the potential energy, eV"], "rows": [[0.8, -4.15, 50.02, "O 3.29", 0.0, -0.02], [5.0, -3.58, 49.83, "O 2.65", 0.0, 0.14], [9.2, -3.02, 48.1, "O 2.03", 0.04, 1.81], [13.5, -2.49, 40.16, "O 1.52", 1.03, 8.78], [19.0, -1.92, 23.41, "O 1.29", 7.98, 18.61], [26.0, -1.55, 12.6, "Mo 1.91", 22.17, 15.18], [35.9, -1.53, 7.58, "Mo 1.89", 22.7, 19.62], [54.5, -2.29, 10.54, "Mo 2.86", 22.86, 16.54], [74.3, -3.23, 10.75, "O 2.98", 17.22, 21.91], [82.8, -3.64, 10.75, "O 3.03", 17.33, 21.73], [100.9, -4.52, 10.77, "O 3.49", 12.02, 26.65], [141.0, null, null, null, 11.85, 25.11], [687.0, null, null, null, 7.41, 7.23]]}}, "the_hardest_collision": {"about": "The step with the greatest force on the projectile, before anything had left. Its potential energy counts from the slab at rest and the projectile far away, and is a single point in each method on r²SCAN's structures. ", "fs": 19.0, "depth_Å": -1.92, "nearest_atom": "O", "distance_Å": 1.29, "r²SCAN_force_eV_per_Å": 35.8, "the_projectile's_kinetic_energy_eV": 23.41, "potential_energy_eV": {"r²SCAN": 18.61, "r²SCAN+rVV10": 18.38, "PBEsol": 17.53, "RPBE": 19.19}, "the_methods'_spread": "1.66 eV, which is 3% of the impact's energy"}, "afterwards": {"about": "The slab was relaxed in r²SCAN to forces of 0.03 eV/Å, which can leave a few tenths of an eV of strain. The lasting energy is that of this slab, and of each atom or group that was taken out, relaxed and at rest, over the untouched slab's and the free projectile's. The other methods' are single points on r²SCAN's structures. One k-point couples the damage to its periodic images, so each method's value includes +0.13 eV, by which a shifted 2×2 mesh changes r²SCAN's on the same structures. Each atom's places are those of its periodic image that began nearest the first contact, which needn't be the one that was pushed.", "lasting_energy_eV (negative is downhill)": {"r²SCAN": 0.37, "r²SCAN+rVV10": 0.38, "PBEsol": 0.33, "RPBE": 0.32}, "methods_on_its_sign": "they agree", "starting_places_with_no_like_atom_within_1_Å": "2 O", "the_furthest_moves_of_over_1_Å": ["O from 1.60 -2.38 1.12 to 3.43 0.29 1.16", "O from 0.69 0.19 1.12 to 0.68 -1.70 1.10"]}, "starting_structure": {"about": "36 atoms at and beneath the first contact, relaxed in r²SCAN. All places are in Cartesian Å, with x and y from the aim, and z from the host's top. The line of flight crosses x = y = 0 at z = 3.11.", "cell": [[-9.076, 10.268, 0.0], [-6.353, -12.835, 0.0], [0.0, 0.0, 24.0]], "atoms": ["O 0.69 0.19 1.12", "O -0.22 2.75 1.12", "O 1.60 -2.38 1.12", "O -3.84 -2.38 1.12", "O -4.76 0.18 1.12", "O -1.12 5.32 1.12", "Mo 1.22 1.81 0.00", "Mo 2.13 -0.76 0.00", "Mo -3.31 -0.76 0.00", "Mo -2.41 -3.33 0.00", "Mo 0.32 4.37 0.00", "Mo 3.04 -3.33 0.00", "Mo -4.22 1.81 0.00", "Mo -0.72 -0.65 -0.08", "Mo -1.63 1.91 -0.08", "Mo 0.18 -3.22 -0.08", "Mo 3.81 1.91 -0.08", "Mo 4.72 -0.66 -0.08", "Mo -2.54 4.48 -0.08", "Mo 2.91 4.48 -0.08", "Mo 0.28 0.56 -2.22", "Mo 1.19 -2.00 -2.22", "Mo -0.63 3.13 -2.22", "Mo -4.26 -2.00 -2.22", "Mo 2.10 -4.57 -2.22", "Mo -1.55 -1.99 -2.27", "Mo -2.45 0.58 -2.27", "Mo 2.99 0.58 -2.27", "Mo 2.08 3.14 -2.27", "Mo 3.90 -1.99 -2.27", "Mo -0.64 -4.56 -2.27", "Mo -3.36 3.14 -2.27", "Mo -0.61 -0.74 -4.49", "Mo -1.52 1.83 -4.49", "Mo 1.19 1.85 -4.49", "Mo 2.10 -0.72 -4.49"]}, "notes_on_the_results": {"doubts": ["The run reached its limit of time at 702 fs, so more might yet have happened."]}, "run_times": ["r²SCAN relaxation in VASP (143 atoms): 10,318 s on 32 vCPUs (AMD EPYC).", "single points of a free atom or molecule in VASP, in several spin states (r²SCAN) (1 atoms): 32 s on 16 vCPUs (AMD EPYC).", "a leg of a r²SCAN trajectory in VASP, 10 runs (144 atoms): 1,686 to 13,056 s each on 32 vCPUs (AMD EPYC, Intel Xeon).", "r²SCAN relaxation in VASP, after an impact, 2 runs (143 atoms): 6,396 to 9,843 s each on 32 vCPUs (AMD EPYC, Intel Xeon).", "single points in VASP (r²SCAN, r²SCAN+rVV10, PBEsol, RPBE), 3 runs (143 to 144 atoms): 1,731 to 2,421 s each on 32 vCPUs (AMD EPYC, Intel Xeon).", "single points of a free atom or molecule in VASP, in several spin states (r²SCAN, r²SCAN+rVV10, PBEsol, RPBE) (1 atoms): 54 s on 16 vCPUs (AMD EPYC).", "single point in VASP (r²SCAN), 2 runs (143 atoms): 4,397 to 4,682 s each on 32 vCPUs (AMD EPYC).", "r²SCAN single point in VASP, with Bader's charges by critic2 (143 atoms): 1,373 s on 32 vCPUs (Intel Xeon)."]}